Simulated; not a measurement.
{"material": "amorphous Al₆₁Zr₃₂Nb₇ oxide", "family": "amorphous high-κ oxides", "design": {"base": "Al", "second": "Nb", "second_percent": 7, "third": "Zr", "third_percent": 32, "fourth": null, "fourth_percent": 0, "nitrogen": 0}, "nominal_atomic_percent": {"Al": 22.34, "Nb": 2.56, "O": 63.37, "Zr": 11.72}, "method": "One cell of this glass, which learned potentials quenched from the melt and DFT then relaxed. One cell's values scatter about the glass's. Springs kept the hot anions from pairing. So fast a quench leaves more disorder than a real glass has, and the composition may really crystallise or unmix. VASP then calculated the cells in r²SCAN+rVV10 at one k-point, without spin. A cell counts as relaxed if no force is over 0.15 eV/Å. A learned potential proposes how the ions follow a strain or a field, and directions in which it slides are pinned. That can leave one cell's modulus a fifth too high. The moduli are Voigt's averages, an upper bound. Neighbours are counted within 1.32 times the cation's usual distance to its three nearest anions, and their means are over the cations. The mean bond length averages each kind of bond's median. The formation energy is from the elements' crystals and molecules, whose runs had their own cutoff and k-meshes, with no correction. The electrons' responses are plain r²SCAN's. The spectrum is of independent electrons on a finer mesh, with the empty bands raised by HSE06's shift. Tauc's line is fitted where α is 30,000 to 200,000 per cm, and no gap is given where it ends well below the cells' lowest transitions. The index is at 633 nm, from ε∞ in a finite field, with that spectrum's dispersion.", "check_against_measurements": {"summary": "Against measurements on dense films and bulk glasses of oxides and oxynitrides, this method's mean error, and its root-mean-square error in a change, were: density 1% low and 5% (45 cases); Young's modulus 18% low and 21% (29 cases); index 1% high and 3% (34 cases); dielectric constant κ 3% low and 37% (76 cases); Tauc gap 13% low and 23% (31 cases, and 1 with no value). Over amorphous materials of all sorts, they were 1% high and 2% for 50 bond lengths, and 1% high and 13% for 53 coordination numbers. No formation energy or thermal conductivity was compared.", "properties": {"density": {"bar": "met", "least_change_taken_as_resolved": "12%"}, "Young's modulus": {"bar": "missed, with an error in a change of 21% (23% among films), against a bar of 11% and 64% for predicting no change", "least_change_taken_as_resolved": "26%"}, "refractive index": {"bar": "missed, with an error in a change of 4.1% among films, against a bar of 3.5% and 19% for predicting no change", "least_change_taken_as_resolved": "7%"}, "dielectric constant κ": {"bar": "missed, with an error in a change of 37% (45% among films), against a bar of 15% and 90% for predicting no change", "least_change_taken_as_resolved": "57%"}, "Tauc gap": {"bar": "missed, with an error in a change of 23%, against a bar of 9% and 39% for predicting no change", "least_change_taken_as_resolved": "26%"}, "mean bond length": {"bar": "missed, with an error in a change of 2.7% among films, against a bar of 2% and 22% for predicting no change", "least_change_taken_as_resolved": "4%"}, "mean coordination number": {"bar": "missed, with an error in a change of 13% (15% among films), against a bar of 10% and 69% for predicting no change", "least_change_taken_as_resolved": "17%"}}}, "known_limit": "In the comparison with measurements, five of nine films with much La or Zr had a calculated κ of 1.6 to 1.8 times the measured one, though two of LaLuO₃ had a third too little. So a rise in κ that comes from adding either may not be real.", "atoms_in_the_cell": {"Al": 23, "Nb": 3, "O": 66, "Zr": 12}, "density_g_per_cm3": 4.301, "youngs_modulus_gpa": 136.751, "mean_coordination": 5.395, "mean_bond_length_angstrom": 1.96, "formation_energy_ev_per_atom": -3.325, "static_dielectric_constant": 14.857, "refractive_index": 1.938, "tauc_gap_ev": 4.558, "bulk_modulus_gpa": 126.073, "shear_modulus_gpa": 51.831, "electronic_dielectric_constant": 3.651, "hse06_gap_between_levels_at_gamma_ev": 4.714, "failures": [], "structure_from_the_learned_potential": {"cubic_cell_side_angstrom": 10.575, "positions_angstrom": {"Al": [[5.871, 2.633, 2.253], [6.685, 4.793, 7.129], [7.06, 5.251, 4.046], [3.388, 4.529, 6.183], [9.179, 2.07, 2.529], [3.668, 7.09, 0.413], [5.345, 2.025, 9.856], [2.044, 4.157, 3.45], [5.318, 10.552, 3.999], [0.157, 10.157, 1.081], [7.929, 3.498, 9.217], [9.11, 4.737, 1.528], [4.409, 4.6, 8.589], [6.362, 7.948, 8.449], [4.506, 9.897, 9.52], [1.315, 8.078, 2.502], [3.304, 3.752, 0.55], [4.428, 5.403, 3.132], [6.08, 7.282, 5.429], [5.305, 10.17, 6.682], [7.843, 10.458, 2.365], [3.2, 7.512, 7.853], [9.11, 7.653, 1.449]], "Nb": [[2.363, 9.409, 5.107], [9.578, 6.709, 7.685], [0.709, 2.624, 10.53]], "O": [[6.011, 4.341, 2.792], [0.257, 7.953, 8.595], [4.128, 8.9, 0.54], [6.201, 4.477, 8.994], [2.042, 7.87, 4.102], [7.874, 4.292, 0.348], [8.127, 9.129, 1.23], [10.545, 8.488, 0.548], [8.14, 7.507, 8.487], [6.09, 9.879, 2.513], [3.268, 4.913, 4.522], [2.46, 2.11, 0.999], [2.203, 8.484, 6.78], [8.721, 0.4, 6.533], [9.38, 2.083, 4.229], [4.936, 4.046, 6.889], [1.164, 0.651, 7.06], [9.553, 0.497, 1.932], [4.614, 8.639, 8.033], [5.756, 7.042, 9.942], [4.739, 1.498, 2.96], [7.22, 4.157, 5.467], [10.472, 5.483, 6.257], [0.162, 5.546, 8.805], [2.759, 10.438, 8.986], [5.136, 0.718, 8.233], [8.27, 9.987, 3.979], [1.637, 9.809, 1.988], [6.13, 6.6, 7.064], [3.636, 9.99, 3.683], [5.48, 6.147, 4.325], [9.888, 6.119, 0.877], [7.115, 1.882, 9.911], [9.784, 7.929, 6.117], [4.63, 0.69, 0.179], [7.772, 6.928, 4.86], [0.844, 10.326, 4.681], [10.143, 7.773, 2.974], [5.616, 8.965, 5.23], [4.829, 6.609, 1.757], [3.927, 2.923, 9.125], [2.671, 7.411, 9.511], [6.885, 9.421, 7.3], [9.857, 2.751, 6.452], [6.381, 9.473, 9.739], [0.675, 5.203, 3.513], [3.265, 4.405, 2.192], [8.632, 5.043, 3.221], [0.663, 0.631, 10.364], [7.42, 1.768, 2.405], [1.563, 4.318, 0.113], [4.006, 5.252, 10.269], [9.718, 3.048, 9.389], [1.636, 2.506, 3.822], [9.385, 10.308, 8.998], [3.273, 5.74, 7.534], [2.124, 6.995, 1.369], [7.503, 2.453, 7.629], [8.423, 4.904, 7.887], [5.189, 3.206, 0.703], [7.437, 6.767, 1.424], [3.648, 0.168, 6.168], [1.474, 2.535, 8.791], [6.164, 0.84, 5.39], [2.131, 3.241, 6.506], [10.032, 3.205, 1.531]], "Zr": [[6.203, 8.425, 1.015], [8.273, 9.229, 5.677], [0.872, 6.738, 10.281], [3.403, 0.386, 1.75], [7.672, 0.419, 8.528], [9.947, 6.274, 4.424], [0.586, 1.722, 5.228], [3.036, 1.471, 7.744], [6.125, 5.321, 0.465], [0.73, 9.965, 8.556], [0.265, 3.849, 7.664], [7.844, 2.126, 5.707]]}}, "structure_relaxed_by_dft": {"cubic_cell_side_angstrom": 10.56, "positions_angstrom": {"Al": [[5.861, 2.644, 2.271], [6.673, 4.779, 7.119], [7.051, 5.287, 4.068], [3.387, 4.483, 6.179], [9.158, 2.064, 2.546], [3.64, 7.071, 0.432], [5.352, 2.03, 9.858], [2.08, 4.12, 3.427], [5.244, 10.542, 3.983], [0.119, 10.137, 1.099], [7.915, 3.49, 9.199], [9.086, 4.748, 1.542], [4.412, 4.594, 8.577], [6.364, 7.944, 8.385], [4.499, 9.881, 9.501], [1.346, 8.068, 2.511], [3.317, 3.758, 0.523], [4.445, 5.406, 3.133], [6.001, 7.35, 5.45], [5.245, 10.171, 6.637], [7.813, 10.421, 2.423], [3.228, 7.474, 7.849], [9.102, 7.652, 1.431]], "Nb": [[2.401, 9.366, 5.104], [9.612, 6.675, 7.608], [0.694, 2.648, 10.534]], "O": [[6.024, 4.346, 2.814], [0.268, 7.933, 8.54], [4.149, 8.856, 0.501], [6.202, 4.452, 8.983], [2.092, 7.828, 4.083], [7.869, 4.285, 0.353], [8.117, 9.134, 1.238], [10.502, 8.498, 0.478], [8.166, 7.583, 8.258], [6.068, 9.843, 2.54], [3.299, 4.871, 4.516], [2.458, 2.136, 0.983], [2.265, 8.427, 6.751], [8.68, 0.405, 6.546], [9.371, 2.077, 4.242], [4.927, 3.998, 6.891], [1.123, 0.648, 7.118], [9.528, 0.48, 1.997], [4.605, 8.629, 8.058], [5.886, 7.022, 9.898], [4.716, 1.51, 2.939], [7.216, 4.175, 5.463], [10.435, 5.404, 6.213], [0.184, 5.532, 8.76], [2.754, 10.433, 9.024], [5.121, 0.72, 8.216], [8.229, 9.897, 4.025], [1.619, 9.779, 1.961], [6.05, 6.574, 7.061], [3.548, 10.056, 3.634], [5.493, 6.192, 4.303], [9.869, 6.111, 0.857], [7.118, 1.876, 9.888], [9.965, 7.865, 6.018], [4.654, 0.681, 0.186], [7.742, 7.032, 4.958], [0.839, 10.263, 4.729], [10.156, 7.776, 2.939], [5.239, 8.932, 5.233], [4.835, 6.61, 1.743], [3.917, 2.934, 9.162], [2.67, 7.379, 9.495], [6.83, 9.369, 7.158], [9.828, 2.695, 6.469], [6.404, 9.468, 9.672], [0.729, 5.197, 3.475], [3.297, 4.403, 2.176], [8.624, 5.097, 3.239], [0.627, 0.659, 10.396], [7.398, 1.759, 2.455], [1.566, 4.336, 0.123], [4.029, 5.277, 10.248], [9.699, 3.068, 9.383], [1.639, 2.477, 3.809], [9.343, 10.282, 9.005], [3.268, 5.701, 7.526], [2.103, 6.985, 1.36], [7.471, 2.476, 7.604], [8.415, 4.918, 7.882], [5.204, 3.212, 0.712], [7.446, 6.765, 1.455], [3.578, 0.231, 6.176], [1.471, 2.536, 8.808], [6.111, 0.821, 5.364], [2.119, 3.207, 6.497], [10.001, 3.213, 1.559]], "Zr": [[6.211, 8.414, 0.993], [8.426, 9.155, 5.722], [0.859, 6.731, 10.246], [3.364, 0.418, 1.727], [7.632, 0.399, 8.5], [9.993, 6.263, 4.392], [0.595, 1.683, 5.237], [3.02, 1.481, 7.759], [6.136, 5.324, 0.461], [0.719, 9.959, 8.616], [0.252, 3.812, 7.651], [7.813, 2.115, 5.686]]}}, "run_times": ["melt and quench on the learned potential PET-MAD-S 1.6 (with VASP's single points, to correct its pressure), 6 runs (98 to 104 atoms): 6,893 to 7,285 s each on 4 vCPUs (AMD EPYC).", "r²SCAN+rVV10 relaxation in VASP, 6 runs (98 to 104 atoms): 303 to 701 s each on 16 vCPUs (AMD EPYC, Intel Xeon).", "r²SCAN response to a field in VASP, 4 runs (98 to 104 atoms): 805 to 1,572 s each on 16 vCPUs (AMD EPYC, Intel Xeon).", "r²SCAN+rVV10 force constants in VASP, 4 runs (98 to 104 atoms): 508 to 655 s each on 16 vCPUs (AMD EPYC, Intel Xeon).", "r²SCAN+rVV10 elastic constants in VASP, 6 runs (98 to 104 atoms): 632 to 1,185 s each on 16 vCPUs (AMD EPYC, Intel Xeon).", "HSE06 levels in VASP, 4 runs (98 to 104 atoms): 179 to 333 s each on 16 vCPUs (AMD EPYC, Intel Xeon).", "r²SCAN optical spectrum in VASP, 4 runs (98 to 104 atoms): 473 to 552 s each on 16 vCPUs (AMD EPYC, Intel Xeon)."]}